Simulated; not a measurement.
{"formula": "Rb2MnPu2Se6", "space_group": "C2/m", "property": "relaxed structure and formation energy", "method": {"name": "r²SCAN+rVV10", "program": "dft", "known_error": "On compounds of Pa to Cm in our tests, with or without rVV10, it missed over 50 measured formation enthalpies by 0.07 to 0.08 eV per atom and 147 volumes by 2.2% on average."}, "notes": ["A learned potential took the relaxation's first steps, and DFT finished it. No distortion of lower symmetry was looked for, except any that an order of spins or orbitals brings, so the crystal may be unstable against one.", "The hull is built from a list of measured and predicted phases of these elements, in the same method. Most of those were relaxed by a learned potential and then loosely by DFT, which in a few left the potential's cell as it was.", "In our tests the cohesive energies of 22 transition metals missed by 0.4 eV per atom on average, and a compound carries its elements' errors in proportion.", "In our tests the cohesive energies of Th to Cm missed by up to 1 eV per atom.", "The density takes Pu's mass number as 244.", "A label such as Se1 counts that element's sites, in the structure's order.", "Our list of phases has no other structure of this formula, so none was compared.", "A partly filled 5f shell has several states in r²SCAN, and a calculation can end in one that is up to 0.1 eV per atom above the lowest, with another gap and another ranking of the magnetic orders.", "The moments on plutonium are the spins alone, without the orbital moment, which opposes the spin and is usually as large or larger. The real moments on plutonium, and their order, may be quite different, or they may vanish. With five 5f electrons plutonium's real moment is about 1 μB at most, and with six it is zero, so a larger spin here doesn't mean a larger real moment.", "Plutonium has no stable isotope, so this crystal is radioactive.", "r²SCAN+rVV10 can choose the wrong magnetic order, or give one to a crystal that really has none."], "caution": "Some of these results are doubtful; see the notes after them.", "structure": {"cell": {"a": 7.064, "b": 12.158, "c": 8.38, "beta": 106.37}, "sites": [["Rb", "4g", 0, 0.1677, 0], ["Mn", "2c", 0, 0, 0.5], ["Pu", "4h", 0, 0.333, 0.5], ["Se", "4i", 0.2564, 0, 0.3131], ["Se", "8j", 0.2261, 0.1609, 0.69]], "relaxed_in": "r²SCAN+rVV10", "before_relaxation": {"source": "a calculated one from the Alexandria database", "space_group": "C2/m", "cell": {"a": 7.077, "b": 12.185, "c": 8.499, "beta": 106.36}, "sites": [["Rb", "4g", 0, 0.1689, 0], ["Mn", "2c", 0, 0, 0.5], ["Pu", "4h", 0, 0.333, 0.5], ["Se", "4i", 0.2514, 0, 0.3176], ["Se", "8j", 0.2228, 0.1583, 0.6853]]}}, "values": {"formation_energy_eV_per_atom": -1.459, "energy_above_hull_meV_per_atom": 65, "cohesive_energy_eV_per_atom": 4.07, "band_gap_eV": 0.26, "density_g_per_cm3": 5.71, "volume_Å3_per_atom": 31.38, "magnetic_order": "ferromagnetic", "kind_of_order_is_decided_in_this_method": false, "net_moment_μB_per_formula_unit": 13.0, "dimensions_of_bonding": 3, "is_polar": false, "nearest_neighbours_Å": {"Mn–Se": 2.71, "Pu–Se": 2.83, "Rb–Se": 3.41}, "neighbours": {"Rb": "6 Se (4 at 3.41 and 2 at 3.46 Å)", "Mn": "6 Se (2 at 2.71 and 4 at 2.73 Å) [MnSe₆ octahedron]", "Pu": "6 Se at 2.83 Å [PuSe₆ octahedron, angles 84 to 94°]", "Se1": "1 Mn at 2.71 Å, 2 Pu at 2.83 Å and 2 Rb at 3.41 Å", "Se2": "1 Mn at 2.73 Å, 2 Pu at 2.83 Å and 2 Rb at 3.41 and 3.46 Å"}, "lowest_mixture_of_other_formulas": [{"formula": "RbPuSe2", "space_group": "R-3m", "share_of_atoms": 0.339, "formation_energy_eV_per_atom": -1.82, "structure_is_by_analogy": true}, {"formula": "RbPu2Se6", "space_group": "Immm", "share_of_atoms": 0.327, "formation_energy_eV_per_atom": -1.411, "structure_is_by_analogy": true}, {"formula": "Rb2Mn3Se4", "space_group": "Ibam", "share_of_atoms": 0.273, "formation_energy_eV_per_atom": -1.199, "structure_is_from": "the Materials Project"}, {"formula": "Pu2Se3", "space_group": "Pnma", "share_of_atoms": 0.061, "formation_energy_eV_per_atom": -1.929, "structure_is_from": "the Materials Project"}], "energy_above_that_mixture_meV_per_atom": 65}, "notes_on_the_results": {"notes": ["Through its 6 Se, Mn shares edges with 6 Pu. Through its 6 Se, Pu shares edges with 3 Mn and 3 Pu. That count leaves out Rb.", "The formation energy is relative to bcc Rb, antiferromagnetic δ-Mn (lower in r²SCAN+rVV10 than its usual form), distorted δ-Pu (not its usual form, antiferromagnetic in r²SCAN+rVV10, unlike the real metal) and trigonal Se.", "The magnetic order is undecided, since the lowest states are too close to rank with confidence.", "A distortion to a lower symmetry shifts atoms by up to 0.02 Å, which is averaged out in the structure that is given. Before that averaging, Pu has 6 Se at 2.81 to 2.85 Å.", "Whether the band gap is direct is left open, since the calculated cell, of 44 atoms, is nearly 4 copies of a smaller one, whose bands it folds together. r²SCAN puts the filled 5f levels of plutonium too high and the empty ones too low, so the real gap may be much wider than r²SCAN's.", "A further run with spin–orbit coupling isn't counted, since we couldn't show that it has the same state of the electrons.", "The bands are those of the cell of 44 atoms that gives the energy. It is made of copies or near copies of a smaller one, of 11 atoms, but a fresh run in that ended 3.0 meV per atom higher, with a gap of 0.15 eV on its own k-mesh. Such a difference can come from another state of the electrons, from a slight distortion that is lost, or from the k-mesh.", "A further start on the same structure and k-points, with the DFT code's light search for a lower state, ended at the same energy. That search tries few states, and is no full test of this one's stability, so there may be a lower one, with other bands."]}, "run_times": {"relaxation_and_ground_state": ["The learned potential PET-OMat, first guess at the structure, which DFT may not use (11 atoms): 9 s on 4 vCPUs (AMD EPYC).", "r²SCAN+rVV10 single point (11 atoms, 30 k-points, spin-polarised): 3.5 min on 4 vCPUs (Intel Xeon).", "r²SCAN+rVV10 single point, 23 runs (spin-polarised): from 40 s (11 atoms, 63 k-points, light settings) to 9.4 min (44 atoms, 16 k-points, light settings) on 16 vCPUs, summing to 61 min.", "r²SCAN+rVV10 single point (44 atoms, 32 k-points, spin-polarised): 37 min on 32 vCPUs (Intel Xeon).", "r²SCAN+rVV10 relaxation, 2 runs (spin-polarised): 4.9 min (11 atoms, 48 k-points, 8 steps) and 16 min (44 atoms, 32 k-points, 2 steps) on 16 vCPUs (Intel Xeon).", "r²SCAN+rVV10 relaxation (44 atoms, 32 k-points, spin-polarised, 5 steps): 78 min on 32 vCPUs (Intel Xeon).", "r²SCAN+rVV10 single point, with its SCF unconverged (44 atoms, 32 k-points, spin-polarised): 16 min on 16 vCPUs (Intel Xeon).", "r²SCAN+rVV10 relaxation, with its SCF unconverged (44 atoms, 32 k-points, spin-polarised, 1 step): 36 min on 16 vCPUs (Intel Xeon).", "r²SCAN+rVV10 single point with band energies, 4 runs (spin-polarised): from 77 s (11 atoms, 36 k-points, bands at 21 k-points) to 25 min (44 atoms, 32 k-points, bands at 21 k-points) on 16 vCPUs (Intel Xeon), summing to 63 min.", "r²SCAN+rVV10+SOC single point with band energies, 2 runs (11 atoms, 36 k-points): 6.7 min (bands at 21 k-points) and 22 min (with a search for the band edges over many further k-points) on 16 vCPUs (Intel Xeon).", "r²SCAN+rVV10 single point with a light search for a lower state (44 atoms, 32 k-points, spin-polarised): 23 min on 16 vCPUs (Intel Xeon).", "Together these used 128 vCPU-hours."]}}